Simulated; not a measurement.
{"formula": "BiGaAl2O6", "space_group": "C2/c", "property": "infrared spectrum", "method": {"name": "r²SCAN, from the harmonic vibrations at Γ and the Born charges", "program": "dft", "known_error": "In our tests of r²SCAN on 200 measured infrared and Raman lines of 41 crystals, half of the frequencies were within 1.6% and nine in ten within 7%, soft ones worst, but no intensity was compared with a measurement."}, "notes": ["By symmetry, the optical modes are 14Ag + 16Bg, seen in Raman spectra alone; and 13Au + 14Bu, seen in infrared spectra alone.", "Only a few kinds of bond are examined in naming a mode's motion, so it may also stretch others.", "The lines are at their harmonic, transverse frequencies, and a negative one is imaginary. Stability away from Γ wasn't calculated. Intensities are areas, averaged over directions and for a mole of the formula as it's written. A relative one has the largest as 100, and is null where symmetry forbids the line. Brackets give the direction of the field that is absorbed. Only the main shares of the kinetic energy are given.", "The values leave out spin–orbit coupling.", "The remaining notes are on the crystal's structure and ground state.", "With spin–orbit coupling a gap in r²SCAN is usually too narrow, so it needn't be nearer the real one than the gap without."], "caution": "Some of these results are doubtful; see the notes after them.", "structure": {"cell": {"a": 8.661, "b": 10.683, "c": 6.055, "beta": 116.12}, "sites": [["Bi", "4e", 0, 0.1044, 0.25], ["Ga", "4e", 0, 0.7965, 0.25], ["Al", "8f", 0.1288, 0.4261, 0.1688], ["O", "8f", 0.1003, 0.2671, 0.059], ["O", "8f", 0.1199, 0.4514, 0.4595], ["O", "8f", 0.1317, 0.0782, 0.6875]], "relaxed_in": "r²SCAN", "starting_structure": "a calculated one from the Alexandria database"}, "values": {"infrared_active_lines": 27, "strongest_line_cm-1": null, "as_calculated_for_the_unstable_structure": {"strongest_line_cm-1": 474, "its_intensity_km_per_mol": 1240, "total_intensity_km_per_mol": 8084, "highest_polar_longitudinal_frequency_cm-1": 861, "lines": [{"frequency_cm-1": -40, "symmetry": "Bg", "relative_intensity": null, "raman_active": true, "kinetic_energy": "Bi 83%"}, {"frequency_cm-1": 29, "symmetry": "Bu (⊥ b)", "relative_intensity": 10, "raman_active": false, "kinetic_energy": "Bi 45%, Ga 25%, O 25%"}, {"frequency_cm-1": 88, "symmetry": "Bu (⊥ b)", "relative_intensity": 41, "raman_active": false, "kinetic_energy": "Bi 42%, O 36%, Al 18%"}, {"frequency_cm-1": 93, "symmetry": "Ag", "relative_intensity": null, "raman_active": true, "kinetic_energy": "Bi 92%"}, {"frequency_cm-1": 101, "symmetry": "Bg", "relative_intensity": null, "raman_active": true, "kinetic_energy": "Bi 82%"}, {"frequency_cm-1": 102, "symmetry": "Bg", "relative_intensity": null, "raman_active": true, "kinetic_energy": "Ga 63%, O 24%"}, {"frequency_cm-1": 111, "symmetry": "Bu (⊥ b)", "relative_intensity": 1, "raman_active": false, "kinetic_energy": "O 75%, Al 16%"}, {"frequency_cm-1": 136, "symmetry": "Au (∥ b)", "relative_intensity": 10, "raman_active": false, "kinetic_energy": "Bi 41%, O 35%, Al 18%"}, {"frequency_cm-1": 157, "symmetry": "Au (∥ b)", "relative_intensity": 14, "raman_active": false, "kinetic_energy": "O 74%, Ga 17%"}, {"frequency_cm-1": 162, "symmetry": "Bg", "relative_intensity": null, "raman_active": true, "kinetic_energy": "O 51%, Ga 27%"}, {"frequency_cm-1": 194, "symmetry": "Ag", "relative_intensity": null, "raman_active": true, "kinetic_energy": "Ga 70%"}, {"frequency_cm-1": 203, "symmetry": "Bg", "relative_intensity": null, "raman_active": true, "kinetic_energy": "O 66%, Ga 22%"}, {"frequency_cm-1": 217, "symmetry": "Bu (⊥ b)", "relative_intensity": 27, "raman_active": false, "kinetic_energy": "O 46%, Ga 44%"}, {"frequency_cm-1": 234, "symmetry": "Bu (⊥ b)", "relative_intensity": 6, "raman_active": false, "kinetic_energy": "Ga 49%, O 25%, Al 20%"}, {"frequency_cm-1": 244, "symmetry": "Au (∥ b)", "relative_intensity": 29, "raman_active": false, "kinetic_energy": "O 49%, Ga 44%"}, {"frequency_cm-1": 248, "symmetry": "Bg", "relative_intensity": null, "raman_active": true, "kinetic_energy": "O 87%"}, {"frequency_cm-1": 250, "symmetry": "Ag", "relative_intensity": null, "raman_active": true, "kinetic_energy": "O 96%"}, {"frequency_cm-1": 284, "symmetry": "Bg", "relative_intensity": null, "raman_active": true, "kinetic_energy": "O 55%, Al 31%"}, {"frequency_cm-1": 285, "symmetry": "Bu (⊥ b)", "relative_intensity": 21, "raman_active": false, "kinetic_energy": "O 79%, Al 17%"}, {"frequency_cm-1": 293, "symmetry": "Ag", "relative_intensity": null, "raman_active": true, "kinetic_energy": "O 80%, Al 20%"}, {"frequency_cm-1": 300, "symmetry": "Bg", "relative_intensity": null, "raman_active": true, "kinetic_energy": "O 80%, Al 16%"}, {"frequency_cm-1": 330, "symmetry": "Au (∥ b)", "relative_intensity": 1, "raman_active": false, "kinetic_energy": "O 72%, Al 25%"}, {"frequency_cm-1": 335, "symmetry": "Bu (⊥ b)", "relative_intensity": 47, "raman_active": false, "kinetic_energy": "O 84%"}, {"frequency_cm-1": 343, "symmetry": "Ag", "relative_intensity": null, "raman_active": true, "kinetic_energy": "Al 55%, O 43%"}, {"frequency_cm-1": 353, "symmetry": "Au (∥ b)", "relative_intensity": 12, "raman_active": false, "kinetic_energy": "O 50%, Al 49%", "motion": "stretches Al–O"}, {"frequency_cm-1": 356, "symmetry": "Ag", "relative_intensity": null, "raman_active": true, "kinetic_energy": "O 77%, Al 17%"}, {"frequency_cm-1": 387, "symmetry": "Bu (⊥ b)", "relative_intensity": 4, "raman_active": false, "kinetic_energy": "O 85%"}, {"frequency_cm-1": 390, "symmetry": "Bg", "relative_intensity": null, "raman_active": true, "kinetic_energy": "Al 67%, O 19%"}, {"frequency_cm-1": 420, "symmetry": "Ag", "relative_intensity": null, "raman_active": true, "kinetic_energy": "O 64%, Al 34%"}, {"frequency_cm-1": 421, "symmetry": "Bg", "relative_intensity": null, "raman_active": true, "kinetic_energy": "O 87%"}, {"frequency_cm-1": 432, "symmetry": "Ag", "relative_intensity": null, "raman_active": true, "kinetic_energy": "O 64%, Al 34%"}, {"frequency_cm-1": 434, "symmetry": "Au (∥ b)", "relative_intensity": 19, "raman_active": false, "kinetic_energy": "O 69%, Al 23%"}, {"frequency_cm-1": 444, "symmetry": "Bu (⊥ b)", "relative_intensity": 59, "raman_active": false, "kinetic_energy": "O 73%, Al 15%"}, {"frequency_cm-1": 459, "symmetry": "Bg", "relative_intensity": null, "raman_active": true, "kinetic_energy": "O 76%"}, {"frequency_cm-1": 466, "symmetry": "Au (∥ b)", "relative_intensity": 0, "raman_active": false, "kinetic_energy": "O 94%"}, {"frequency_cm-1": 474, "symmetry": "Bu (⊥ b)", "relative_intensity": 100, "raman_active": false, "kinetic_energy": "O 58%, Al 41%", "motion": "stretches Al–O"}, {"frequency_cm-1": 494, "symmetry": "Au (∥ b)", "relative_intensity": 30, "raman_active": false, "kinetic_energy": "O 65%, Al 35%"}, {"frequency_cm-1": 496, "symmetry": "Ag", "relative_intensity": null, "raman_active": true, "kinetic_energy": "O 64%, Al 36%"}, {"frequency_cm-1": 511, "symmetry": "Ag", "relative_intensity": null, "raman_active": true, "kinetic_energy": "O 63%, Al 30%"}, {"frequency_cm-1": 513, "symmetry": "Au (∥ b)", "relative_intensity": 4, "raman_active": false, "kinetic_energy": "O 80%, Al 18%"}, {"frequency_cm-1": 525, "symmetry": "Bg", "relative_intensity": null, "raman_active": true, "kinetic_energy": "O 59%, Al 30%"}, {"frequency_cm-1": 534, "symmetry": "Bu (⊥ b)", "relative_intensity": 10, "raman_active": false, "kinetic_energy": "Al 65%, O 21%"}, {"frequency_cm-1": 582, "symmetry": "Ag", "relative_intensity": null, "raman_active": true, "kinetic_energy": "O 81%, Al 19%"}, {"frequency_cm-1": 583, "symmetry": "Bg", "relative_intensity": null, "raman_active": true, "kinetic_energy": "O 82%, Al 15%", "motion": "stretches Al–O and Ga–O"}, {"frequency_cm-1": 599, "symmetry": "Au (∥ b)", "relative_intensity": 18, "raman_active": false, "kinetic_energy": "Al 72%, O 27%", "motion": "stretches Al–O"}, {"frequency_cm-1": 613, "symmetry": "Bu (⊥ b)", "relative_intensity": 20, "raman_active": false, "kinetic_energy": "O 95%", "motion": "stretches Ga–O and Al–O"}, {"frequency_cm-1": 617, "symmetry": "Bg", "relative_intensity": null, "raman_active": true, "kinetic_energy": "Al 76%, O 23%", "motion": "stretches Al–O"}, {"frequency_cm-1": 655, "symmetry": "Au (∥ b)", "relative_intensity": 22, "raman_active": false, "kinetic_energy": "O 85%", "motion": "stretches Al–O"}, {"frequency_cm-1": 664, "symmetry": "Ag", "relative_intensity": null, "raman_active": true, "kinetic_energy": "O 90%", "motion": "stretches Al–O and Ga–O"}, {"frequency_cm-1": 728, "symmetry": "Bu (⊥ b)", "relative_intensity": 65, "raman_active": false, "kinetic_energy": "O 69%, Al 31%", "motion": "stretches Al–O"}, {"frequency_cm-1": 763, "symmetry": "Bg", "relative_intensity": null, "raman_active": true, "kinetic_energy": "O 81%", "motion": "stretches Al–O and Ga–O"}, {"frequency_cm-1": 775, "symmetry": "Bg", "relative_intensity": null, "raman_active": true, "kinetic_energy": "O 95%", "motion": "stretches Al–O"}, {"frequency_cm-1": 778, "symmetry": "Bu (⊥ b)", "relative_intensity": 27, "raman_active": false, "kinetic_energy": "O 84%", "motion": "stretches Ga–O and Al–O"}, {"frequency_cm-1": 780, "symmetry": "Au (∥ b)", "relative_intensity": 41, "raman_active": false, "kinetic_energy": "O 89%", "motion": "stretches Al–O and Ga–O"}, {"frequency_cm-1": 794, "symmetry": "Ag", "relative_intensity": null, "raman_active": true, "kinetic_energy": "O 82%, Al 18%", "motion": "stretches Al–O"}, {"frequency_cm-1": 800, "symmetry": "Au (∥ b)", "relative_intensity": 14, "raman_active": false, "kinetic_energy": "O 88%", "motion": "stretches Al–O"}, {"frequency_cm-1": 802, "symmetry": "Ag", "relative_intensity": null, "raman_active": true, "kinetic_energy": "O 83%, Al 17%", "motion": "stretches Al–O"}]}}, "ground_state": {"method": "r²SCAN", "program": "dft", "energy_above_hull_meV_per_atom": 112, "magnetic_order": "none"}, "notes_on_the_results": {"notes": ["No line or strength counts as a value, since the structure is unstable.", "The Born charges, as means over directions and each element's atoms, are 4.45 for Bi, 2.66 for Ga, 2.96 for Al and −2.17 for O. A line's dipole needn't follow from the mean Born charges, since their principal values run from 3.08 to 5.75 for Bi, from 2.04 to 3.35 for Ga and from −2.96 to −1.17 for O.", "An imaginary frequency means that in r²SCAN the crystal would distort along that vibration. Moving the atoms along the vibration at 40i cm⁻¹ would lower the space group to P-1.", "The polar mode at 29 cm⁻¹ is so soft that a small error in the forces would move it far.", "The remaining notes are on the crystal's structure and ground state.", "Without spin–orbit coupling, a wide gap in r²SCAN of an oxide of Bi is typically within about 10% of the measured edge of absorption."]}, "run_times": {"this_property": ["r²SCAN DFPT Γ-point phonons, permittivity and Born charges with their ground state (20 atoms, 36 k-points, further k-points of its own for the field's response): 50 s on 16 vCPUs (Intel Xeon)."]}}